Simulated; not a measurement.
{"material": "Al₀.₀₆₂₅Ga₀.₉₃₇₅N/Al₀.₇₅Ga₀.₂₅N on AlN(0001)", "family": "junctions of wurtzite nitrides and oxides", "design": {"substrate": "AlN", "face": "0001", "first": "Al0.0625Ga0.9375N", "second": "Al0.75Ga0.25N"}, "junction": "Al₀.₀₆₂₅Ga₀.₉₃₇₅N/Al₀.₇₅Ga₀.₂₅N on AlN(0001)", "substrate": "AlN", "face": "0001", "method": "VASP. Each layer is strained to the substrate's lattice and relaxed in r²SCAN+rVV10. Its band edges are HSE06's, plus the shift that spin–orbit coupling gives the valence edge in r²SCAN. A superlattice of the two, relaxed in r²SCAN, lines them up. An alloy's conduction edge is the centre of its lowest unfolded valley.", "check_against_measurements": {"summary": "Against ten measured wurtzite junctions, all with GaN or ZnO as one side, changes in the barrier for holes were worse than predicting none. That comes from ScAlN on GaN, which missed a second-hand value (Jin et al., 2020, as quoted by Lonergan et al., 2026) by 0.79 eV. Our DFT code gives the same barrier within 0.01, and the cause is unchecked. Scandium was left out of these rules after that was seen. The other nine missed by 0.07 on average, where their measured barriers average only 0.11 and none is over 0.25, so they miss the bar too. Of four barriers for electrons, two came out at about half the measured value, and one at over twice it. Larger barriers are unchecked, and the gaps weren't scored.", "properties": {"barrier for electrons": {"bar": "missed, with only four measured junctions against the six needed, which were 0.18 eV off on barriers that average 0.33", "least_change_taken_as_resolved": "0.35 eV"}, "barrier for holes": {"bar": "missed, with an error in a change of 0.25 eV, or 0.09 without one junction with scandium, where predicting no change has 0.17 and the bar is half of that", "least_change_taken_as_resolved": "0.35 eV"}}, "failed": {"barrier for holes, counting one junction with scandium, which was then left out of the family": "an error in a change of 0.25 eV, against a bar of 0.09 and 0.17 for predicting no change"}}, "limits": "The atoms are at rest and the interfaces abrupt. Each layer is taken as coherent and uniform, whether or not it could be grown so. This method's gaps are mostly too small, by up to about 0.3 eV in cubic III–V compounds, 0.5 in cubic II–VI ones and 0.9 in ZnO, so it can close a narrow gap that is really open. On this polar face the layers' polarisation gives them fields. The barriers are the steps at the interfaces, without those. An alloy's small cell can split its top valence bands without any strain, which lifts its valence edge. The small cell also mixes the valleys, so the conduction edge can lie 0.3 eV above the cell's lowest level, and is then uncertain by about 0.1. The line-up is the mean over two cuts of the alloy's cell, of which the first is shown.", "definition": "A barrier is the step in energy that a carrier meets in passing from the first layer into the second, as the mean of the superlattice's two interfaces. For electrons it is the second layer's conduction edge less the first's, and for holes the first layer's valence edge less the second's.", "barriers_eV": {"HSE06": {"electrons": 0.876, "holes": 0.713}, "HSE06 with spin–orbit coupling": {"electrons": 0.876, "holes": 0.712}}, "alignment_as_calculated": "of type I, with both carriers in the first layer", "fields_along_0001_in_the_superlattices_layers_MV_per_cm": [-3.3, 3.5], "first_layer": {"material": "Al0.0625Ga0.9375N", "cell": "one special quasirandom structure of 32 atoms", "unstrained_a_by_Vegards_law_A": 3.177, "mean_strain_in_plane_percent": -2.36, "strain_along_growth_axis_percent": 1.19, "mean_tensile_stress_in_plane_GPa": -11.5, "mean_bond_lengths_A": {"Al–N": 1.872, "Ga–N": 1.924}, "band_gap_eV": {"HSE06": 3.456, "HSE06 with spin–orbit coupling": 3.453}, "HSE06_valleys_above_conduction_edge_eV": {"Γ": [0.0], "U": [1.89, 1.89, 1.89], "K": [2.5], "M": [3.21, 3.21, 3.21]}, "r2SCAN_splitting_of_top_two_valence_bands_by_strain_and_the_cells_low_symmetry_eV": 0.005, "structure_before_relaxing": {"cell_A": [[6.204, 0.0, 0.0], [-3.102, 5.373, 0.0], [0.0, 0.0, 10.485]], "symbols": ["Al", "N", "Ga", "N", "Ga", "N", "Ga", "N", "Ga", "N", "Ga", "N", "Ga", "N", "Ga", "N", "Ga", "N", "Ga", "N", "Ga", "N", "Ga", "N", "Ga", "N", "Ga", "N", "Ga", "N", "Ga", "N"], "positions_A": [[-0.0, 1.791, 1.311], [-0.0, 1.791, 3.277], [1.551, 0.895, 3.932], [1.551, 0.895, 0.655], [-0.0, 1.791, 6.553], [-0.0, 1.791, 8.519], [1.551, 0.895, 9.175], [1.551, 0.895, 5.898], [-1.551, 4.477, 1.311], [-1.551, 4.477, 3.277], [-0.0, 3.582, 3.932], [-0.0, 3.582, 0.655], [-1.551, 4.477, 6.553], [-1.551, 4.477, 8.519], [-0.0, 3.582, 9.175], [-0.0, 3.582, 5.898], [3.102, 1.791, 1.311], [3.102, 1.791, 3.277], [4.653, 0.895, 3.932], [4.653, 0.895, 0.655], [3.102, 1.791, 6.553], [3.102, 1.791, 8.519], [4.653, 0.895, 9.175], [4.653, 0.895, 5.898], [1.551, 4.477, 1.311], [1.551, 4.477, 3.277], [3.102, 3.582, 3.932], [3.102, 3.582, 0.655], [1.551, 4.477, 6.553], [1.551, 4.477, 8.519], [3.102, 3.582, 9.175], [3.102, 3.582, 5.898]]}, "structure_after_relaxing": {"cell_A": [[6.204, 0.0, 0.0], [-3.102, 5.373, 0.0], [0.0, 0.0, 10.459]], "symbols": ["Al", "N", "Ga", "N", "Ga", "N", "Ga", "N", "Ga", "N", "Ga", "N", "Ga", "N", "Ga", "N", "Ga", "N", "Ga", "N", "Ga", "N", "Ga", "N", "Ga", "N", "Ga", "N", "Ga", "N", "Ga", "N"], "positions_A": [[0.0, 1.791, 1.31], [-0.0, 1.791, 3.197], [1.544, 0.9, 3.923], [1.517, 0.915, 0.663], [0.0, 1.791, 6.551], [-0.0, 1.791, 8.487], [1.549, 0.897, 9.176], [1.549, 0.897, 5.865], [-1.55, 4.478, 1.319], [-1.552, 4.477, 3.258], [-0.0, 3.573, 3.923], [0.0, 3.543, 0.663], [-1.549, 4.479, 6.548], [-1.548, 4.479, 8.492], [-0.0, 3.579, 9.176], [0.0, 3.579, 5.865], [3.102, 1.79, 1.319], [3.102, 1.792, 3.258], [4.66, 0.9, 3.923], [4.687, 0.915, 0.663], [3.102, 1.788, 6.548], [3.102, 1.787, 8.492], [4.655, 0.897, 9.176], [4.655, 0.897, 5.865], [1.55, 4.478, 1.319], [1.552, 4.477, 3.258], [3.102, 3.582, 3.937], [3.102, 3.582, 0.639], [1.549, 4.479, 6.548], [1.548, 4.479, 8.492], [3.102, 3.582, 9.162], [3.102, 3.582, 5.877]]}}, "second_layer": {"material": "Al0.75Ga0.25N", "cell": "one special quasirandom structure of 32 atoms", "unstrained_a_by_Vegards_law_A": 3.122, "mean_strain_in_plane_percent": -0.64, "strain_along_growth_axis_percent": 0.47, "mean_tensile_stress_in_plane_GPa": -2.9, "mean_bond_lengths_A": {"Al–N": 1.885, "Ga–N": 1.936}, "band_gap_eV": {"HSE06": 5.045, "HSE06 with spin–orbit coupling": 5.042}, "HSE06_valleys_above_conduction_edge_eV": {"Γ": [0.0], "U": [1.04, 1.05, 1.03], "K": [1.27], "M": [1.9, 1.92, 1.9]}, "r2SCAN_splitting_of_top_two_valence_bands_by_strain_and_the_cells_low_symmetry_eV": 0.013, "structure_before_relaxing": {"cell_A": [[6.204, 0.0, 0.0], [-3.102, 5.373, 0.0], [0.0, 0.0, 10.085]], "symbols": ["Al", "N", "Al", "N", "Al", "N", "Ga", "N", "Al", "N", "Ga", "N", "Al", "N", "Al", "N", "Al", "N", "Al", "N", "Al", "N", "Ga", "N", "Al", "N", "Al", "N", "Ga", "N", "Al", "N"], "positions_A": [[-0.0, 1.791, 1.261], [-0.0, 1.791, 3.152], [1.551, 0.895, 3.782], [1.551, 0.895, 0.63], [-0.0, 1.791, 6.303], [-0.0, 1.791, 8.194], [1.551, 0.895, 8.824], [1.551, 0.895, 5.673], [-1.551, 4.477, 1.261], [-1.551, 4.477, 3.152], [-0.0, 3.582, 3.782], [-0.0, 3.582, 0.63], [-1.551, 4.477, 6.303], [-1.551, 4.477, 8.194], [-0.0, 3.582, 8.824], [-0.0, 3.582, 5.673], [3.102, 1.791, 1.261], [3.102, 1.791, 3.152], [4.653, 0.895, 3.782], [4.653, 0.895, 0.63], [3.102, 1.791, 6.303], [3.102, 1.791, 8.194], [4.653, 0.895, 8.824], [4.653, 0.895, 5.673], [1.551, 4.477, 1.261], [1.551, 4.477, 3.152], [3.102, 3.582, 3.782], [3.102, 3.582, 0.63], [1.551, 4.477, 6.303], [1.551, 4.477, 8.194], [3.102, 3.582, 8.824], [3.102, 3.582, 5.673]]}, "structure_after_relaxing": {"cell_A": [[6.204, 0.0, 0.0], [-3.102, 5.373, 0.0], [0.0, 0.0, 10.094]], "symbols": ["Al", "N", "Al", "N", "Al", "N", "Ga", "N", "Al", "N", "Ga", "N", "Al", "N", "Al", "N", "Al", "N", "Al", "N", "Al", "N", "Ga", "N", "Al", "N", "Al", "N", "Ga", "N", "Al", "N"], "positions_A": [[0.001, 1.794, 1.264], [0.003, 1.752, 3.15], [1.551, 0.893, 3.774], [1.554, 0.898, 0.689], [0.001, 1.785, 6.287], [-0.001, 1.828, 8.176], [1.553, 0.898, 8.829], [1.551, 0.891, 5.681], [-1.554, 4.474, 1.252], [-1.586, 4.497, 3.14], [-0.002, 3.583, 3.773], [-0.003, 3.579, 0.644], [-1.557, 4.478, 6.299], [-1.554, 4.439, 8.198], [-0.007, 3.58, 8.833], [-0.033, 3.565, 5.714], [3.1, 1.797, 1.276], [3.099, 1.792, 3.172], [4.653, 0.896, 3.762], [4.65, 0.9, 0.701], [3.102, 1.793, 6.272], [3.102, 1.832, 8.163], [4.65, 0.906, 8.843], [4.654, 0.93, 5.659], [1.553, 4.471, 1.249], [1.585, 4.493, 3.144], [3.104, 3.582, 3.765], [3.105, 3.576, 0.64], [1.559, 4.478, 6.307], [1.553, 4.441, 8.259], [3.108, 3.578, 8.835], [3.137, 3.566, 5.654]]}}, "superlattice_before_relaxing": {"cell_A": [[6.204, 0.0, 0.0], [-3.102, 5.373, 0.0], [0.0, 0.0, 30.829]], "symbols": ["Al", "N", "Ga", "N", "Ga", "N", "Ga", "N", "Ga", "N", "Ga", "N", "Ga", "N", "Ga", "N", "Ga", "N", "Ga", "N", "Ga", "N", "Ga", "N", "Ga", "N", "Ga", "N", "Ga", "N", "Ga", "N", "Al", "N", "Ga", "N", "Ga", "N", "Ga", "N", "Ga", "N", "Ga", "N", "Ga", "N", "Ga", "N", "Al", "N", "Al", "N", "Al", "N", "Ga", "N", "Al", "N", "Ga", "N", "Al", "N", "Al", "N", "Al", "N", "Al", "N", "Al", "N", "Ga", "N", "Al", "N", "Al", "N", "Ga", "N", "Al", "N", "Al", "N", "Al", "N", "Al", "N", "Ga", "N", "Al", "N", "Al", "N", "Al", "N", "Al", "N"], "positions_A": [[-0.0, 1.791, 1.31], [-0.0, 1.791, 3.197], [1.544, 0.9, 3.923], [1.517, 0.915, 0.663], [0.0, 1.791, 6.551], [-0.0, 1.791, 8.487], [1.549, 0.897, 9.176], [1.549, 0.897, 5.865], [-1.55, 4.478, 1.319], [-1.552, 4.477, 3.258], [-0.0, 3.573, 3.923], [-0.0, 3.543, 0.663], [-1.549, 4.479, 6.548], [-1.548, 4.479, 8.492], [0.0, 3.579, 9.176], [0.0, 3.579, 5.865], [3.102, 1.79, 1.319], [3.102, 1.792, 3.258], [4.66, 0.9, 3.923], [4.687, 0.915, 0.663], [3.102, 1.788, 6.548], [3.102, 1.787, 8.492], [4.655, 0.897, 9.176], [4.655, 0.897, 5.865], [1.55, 4.478, 1.319], [1.552, 4.477, 3.258], [3.102, 3.582, 3.937], [3.102, 3.582, 0.639], [1.549, 4.479, 6.548], [1.548, 4.479, 8.492], [3.102, 3.582, 9.162], [3.102, 3.582, 5.877], [-0.0, 1.791, 11.769], [-0.0, 1.791, 13.656], [1.544, 0.9, 14.382], [1.517, 0.915, 11.122], [-1.55, 4.478, 11.778], [-1.552, 4.477, 13.717], [-0.0, 3.573, 14.382], [-0.0, 3.543, 11.122], [3.102, 1.79, 11.778], [3.102, 1.792, 13.717], [4.66, 0.9, 14.382], [4.687, 0.915, 11.122], [1.55, 4.478, 11.778], [1.552, 4.477, 13.717], [3.102, 3.582, 14.397], [3.102, 3.582, 11.098], [0.001, 1.794, 16.954], [0.003, 1.752, 18.839], [1.551, 0.893, 19.463], [1.554, 0.898, 16.378], [0.001, 1.785, 21.976], [-0.001, 1.828, 23.865], [1.553, 0.898, 24.518], [1.551, 0.891, 21.37], [-1.554, 4.474, 16.941], [-1.586, 4.497, 18.829], [-0.002, 3.583, 19.462], [-0.003, 3.579, 16.333], [-1.557, 4.478, 21.988], [-1.554, 4.439, 23.887], [-0.007, 3.58, 24.522], [-0.033, 3.565, 21.403], [3.1, 1.797, 16.965], [3.099, 1.792, 18.861], [4.653, 0.896, 19.452], [4.65, 0.9, 16.39], [3.102, 1.793, 21.961], [3.102, 1.832, 23.852], [4.65, 0.906, 24.532], [4.654, 0.93, 21.348], [1.553, 4.471, 16.938], [1.585, 4.493, 18.833], [3.104, 3.582, 19.454], [3.105, 3.576, 16.329], [1.559, 4.478, 21.996], [1.553, 4.441, 23.948], [3.108, 3.578, 24.524], [3.137, 3.566, 21.344], [0.001, 1.794, 27.047], [0.003, 1.752, 28.933], [1.551, 0.893, 29.556], [1.554, 0.898, 26.472], [-1.554, 4.474, 27.034], [-1.586, 4.497, 28.922], [-0.002, 3.583, 29.555], [-0.003, 3.579, 26.427], [3.1, 1.797, 27.058], [3.099, 1.792, 28.955], [4.653, 0.896, 29.545], [4.65, 0.9, 26.483], [1.553, 4.471, 27.031], [1.585, 4.493, 28.926], [3.104, 3.582, 29.548], [3.105, 3.576, 26.423]]}, "superlattice_after_relaxing": {"cell_A": [[6.204, 0.0, 0.0], [-3.102, 5.373, 0.0], [0.0, 0.0, 30.829]], "symbols": ["Al", "N", "Ga", "N", "Ga", "N", "Ga", "N", "Ga", "N", "Ga", "N", "Ga", "N", "Ga", "N", "Ga", "N", "Ga", "N", "Ga", "N", "Ga", "N", "Ga", "N", "Ga", "N", "Ga", "N", "Ga", "N", "Al", "N", "Ga", "N", "Ga", "N", "Ga", "N", "Ga", "N", "Ga", "N", "Ga", "N", "Ga", "N", "Al", "N", "Al", "N", "Al", "N", "Ga", "N", "Al", "N", "Ga", "N", "Al", "N", "Al", "N", "Al", "N", "Al", "N", "Al", "N", "Ga", "N", "Al", "N", "Al", "N", "Ga", "N", "Al", "N", "Al", "N", "Al", "N", "Al", "N", "Ga", "N", "Al", "N", "Al", "N", "Al", "N", "Al", "N"], "positions_A": [[-0.0, 1.782, 1.294], [-0.0, 1.786, 3.189], [1.545, 0.9, 3.909], [1.516, 0.915, 0.627], [-0.0, 1.79, 6.539], [-0.0, 1.79, 8.486], [1.548, 0.896, 9.17], [1.549, 0.896, 5.861], [-1.558, 4.483, 1.308], [-1.554, 4.478, 3.253], [-0.0, 3.571, 3.903], [-0.0, 3.545, 0.692], [-1.548, 4.477, 6.536], [-1.548, 4.478, 8.491], [-0.0, 3.578, 9.17], [-0.0, 3.578, 5.857], [3.102, 1.79, 1.29], [3.102, 1.79, 3.241], [4.659, 0.9, 3.909], [4.687, 0.914, 0.625], [3.102, 1.787, 6.54], [3.102, 1.786, 8.493], [4.656, 0.896, 9.17], [4.654, 0.896, 5.861], [1.558, 4.483, 1.308], [1.554, 4.478, 3.253], [3.102, 3.579, 3.923], [3.102, 3.584, 0.609], [1.548, 4.477, 6.536], [1.548, 4.478, 8.491], [3.102, 3.581, 9.158], [3.102, 3.58, 5.872], [-0.0, 1.791, 11.771], [-0.0, 1.791, 13.669], [1.544, 0.9, 14.391], [1.516, 0.914, 11.129], [-1.55, 4.477, 11.78], [-1.551, 4.477, 13.73], [0.0, 3.573, 14.398], [-0.0, 3.542, 11.128], [3.102, 1.789, 11.778], [3.102, 1.79, 13.726], [4.66, 0.9, 14.393], [4.687, 0.914, 11.128], [1.549, 4.477, 11.78], [1.55, 4.477, 13.73], [3.102, 3.58, 14.403], [3.102, 3.582, 11.106], [0.001, 1.786, 16.951], [0.003, 1.749, 18.834], [1.552, 0.894, 19.467], [1.55, 0.898, 16.349], [0.001, 1.786, 21.982], [-0.0, 1.829, 23.866], [1.553, 0.898, 24.528], [1.551, 0.892, 21.369], [-1.553, 4.481, 16.943], [-1.585, 4.501, 18.826], [-0.003, 3.582, 19.466], [0.0, 3.578, 16.36], [-1.558, 4.479, 21.993], [-1.554, 4.44, 23.889], [-0.007, 3.58, 24.531], [-0.033, 3.565, 21.402], [3.101, 1.789, 16.953], [3.1, 1.789, 18.85], [4.653, 0.897, 19.458], [4.654, 0.898, 16.353], [3.102, 1.794, 21.968], [3.102, 1.834, 23.855], [4.65, 0.907, 24.54], [4.654, 0.932, 21.348], [1.553, 4.479, 16.947], [1.585, 4.498, 18.834], [3.105, 3.581, 19.452], [3.102, 3.579, 16.358], [1.559, 4.478, 22.003], [1.553, 4.441, 23.95], [3.108, 3.578, 24.534], [3.138, 3.566, 21.339], [0.0, 1.796, 27.057], [0.001, 1.755, 28.936], [1.548, 0.897, 29.564], [1.554, 0.898, 26.478], [-1.552, 4.474, 27.05], [-1.583, 4.496, 28.936], [0.0, 3.581, 29.581], [-0.003, 3.581, 26.43], [3.101, 1.797, 27.072], [3.101, 1.792, 28.964], [4.655, 0.896, 29.561], [4.65, 0.901, 26.486], [1.552, 4.473, 27.044], [1.583, 4.495, 28.933], [3.102, 3.583, 29.558], [3.105, 3.577, 26.429]]}, "run_times": ["r²SCAN+rVV10 relaxation of a strained layer in VASP, 2 runs (32 atoms): 926 to 1,339 s each on 16 vCPUs (AMD EPYC, Intel Xeon).", "r²SCAN and HSE06 levels of a strained layer in VASP, 2 runs (32 atoms): 957 to 2,061 s each on 16 vCPUs (AMD EPYC, Intel Xeon).", "r²SCAN levels of a strained layer, without and with spin–orbit coupling, in VASP, 2 runs (32 atoms): 460 to 803 s each on 16 vCPUs (Intel Xeon).", "r²SCAN relaxation of the superlattice in VASP, 2 runs (96 atoms): 784 to 1,238 s each on 60 vCPUs (AMD EPYC)."]}